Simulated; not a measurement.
{"property": "binding of a point defect to a dislocation", "host": "BN", "host_structure": "zinc-blende", "dislocation": "perfect screw dislocation", "burgers_vector": "1/2⟨110⟩, 2.55 Å long", "line": "⟨110⟩", "form": "another bonding, which relaxed from the start 'shuffle set, in the middle of a six-membered ring' (rings as seen along the line)", "defect": "Cd in place of B", "series": ["Substitutes for B, and its vacancy, at the perfect screw dislocation (glide set) in c-BN, by defect", "Cd in place of B at the dislocations of c-BN, by dislocation"], "definition": "The defect's energy in the perfect crystal less that at its best place found at the core, each over the same cell without it, so that a positive value means attraction. The defect is defined by the atoms added and removed, and may take any shape. The main value has the Fermi level at the middle of each method's own gap, and on each side the charge that HSE06 makes stable there, among those found. The cores' own bands keep their filling.", "cell": "A periodic cell of 576 atoms, 10.2 Å long along the line, has two straight dislocations of opposite sign. Each lies 13 Å from the nearest other, and the cell was strained to cancel its mean stress, except along the line. They were begun undissociated, and the cell is too small for widely split partials. One dislocation takes the defect.", "method": "Plane-wave PAW DFT in our DFT code, at 0 K, with no vibrations or spin–orbit coupling. Every run has a cutoff of 330 eV (the middle of its fade, and below the program's default for many elements) and Gaussian smearing of 0.01 eV. r²SCAN relaxed the structures, at its own lattice. The values in HSE06 and a dielectric-dependent r²SCAN hybrid (22.4% exact exchange, which is 1/ε∞ in r²SCAN) are single points on those. Each supercell's energy follows our DFT code's search for lower electronic states, magnetic ones included. The reference is a perfect supercell of 576 atoms with the same length along the line. Forces are under 0.02 eV/Å, at the k-point (¼, ¼, ¼). Charged cells have Kumagai and Oba's correction, with r²SCAN's static permittivity (a mean of 6.9), and the two cells are aligned by the potential at the atoms farthest from the cores. A charge counts only where our own test finds its carriers bound to the defect, and not spread through the cell or along a core. A carrier that only a hybrid's own relaxation would trap is missed.", "search": "At the core the learned potential PET-MAD made 53 relaxations, from unlike sites and from random leaps. At each charge of the main search another learned potential relaxed 29 starts. DFT relaxed 15 structures: the lowest of those and some sites picked for their strain or bonding, and at other charges its own lowest and some with a bond opened. The perfect crystal was searched likewise, with 4 in DFT.", "known_errors": "This kind of calculation missed its small check against measurements. In Si, r²SCAN binds neutral O 44% and neutral B 90% more strongly than measured, and neutral Au 53% more weakly, though measurements average over sites. A weaker check of sites, mostly against images of nitride alloys, passed with 9 of 10: in eight cases in GaN, AlN and diamond (four from one experiment) r²SCAN puts the solute on the observed side of the core, as its size alone would, and in GaN it picks the dislocation that gathers more Al, but not the one that gathers more Mg. Binding energies in other hosts, and the charge levels, are unchecked. In 15 repeats, a cell with 1.8 times the atoms changed r²SCAN's binding by 0.025 eV (3%) on average, and by up to 0.08 eV (20%) for a charged dopant in GaAs. In 5, a longer line changed it by 0.016 eV (1%) on average. In 29 random cases, two searches from different seeds, one twice as wide and neither with exchanges of atoms, gave main values within 0.05 eV in 25. For a vacancy and an interstitial in SiC they differed by 0.6 and 0.7 eV (19 and 66%). In 6 cases the energy at some charge differed by over 0.1 eV, so the other charges and the levels are less sure. On 67 bindings in 14 semiconductors, r²SCAN in VASP differed by 0.024 eV (2%) on average, and at most by 0.18 eV (43%), for Cu in InP. That leaves out five in which VASP ended in another spin state, and those in which it gave no value. In 58 tests of r²SCAN, PBEsol and RPBE on small cells, these settings gave forces within 0.5% of those at 600 eV with the default cores.", "charge": {"at_the_core": -1, "in_the_perfect_crystal": -1}, "binding_energy_eV": {"r²SCAN": 2.09, "HSE06": 2.06, "dielectric-dependent r²SCAN hybrid": 2.12}, "agreement": "All find attraction. They span 0.06 eV, or 3% of their mean size.", "by_charge": {"+3": {"r²SCAN at the core": "leaves holes in a band", "r²SCAN in the perfect crystal": "not calculated"}, "+2": {"r²SCAN at the core": "leaves holes in a band", "r²SCAN in the perfect crystal": "4 N at 1.94 Å, 3.0 μB, and metastable, as freeing carriers to a band gains 0.30 eV"}, "+1": {"r²SCAN at the core": "5 N + 1 B at 1.92–2.38 Å, 0.0 μB", "r²SCAN in the perfect crystal": "4 N at 1.94 Å, 2.0 μB", "binding_eV": {"r²SCAN": 3.39, "HSE06": 4.14}}, "0": {"r²SCAN at the core": "4 N + 2 B at 1.95–2.41 Å, 1.0 μB", "r²SCAN in the perfect crystal": "4 N at 1.93–1.95 Å, 1.0 μB", "binding_eV": {"r²SCAN": 2.76}}, "−1": {"r²SCAN at the core": "4 N + 2 B at 1.96–2.41 Å, 0.0 μB", "r²SCAN in the perfect crystal": "4 N at 1.94 Å, 0.0 μB", "binding_eV": {"r²SCAN": 2.09, "HSE06": 2.06}}}, "charge_levels": {"about": "Transitions between the charges that count, in eV above the perfect crystal's valence edge, so with no shallow, hydrogen-like ones. HSE06 has only the charges that r²SCAN makes stable, or nearly so, in or near its gap, at the core or in the crystal. The core's are given only within the window in which the clean core stays neutral, as judged by the clean array's bands and by opening or forming a bond to trap two carriers, with like trials of one.", "r²SCAN": {"crystal's_gap": 5.0, "in_the_perfect_crystal": {"+1/0": 0.25, "0/−1": 1.01}, "window": [1.66, 3.68], "at_the_core": "none found", "binding_eV_with_the_Fermi_level_at_the_window's_ends": [2.11, 2.09]}, "HSE06": {"crystal's_gap": 5.79, "in_the_perfect_crystal": {"+1/0": 0.49, "0/−1": 1.29}, "window": [1.71, 4.51], "at_the_core": {"+1/−1": 1.93}, "binding_eV_with_the_Fermi_level_at_the_window's_ends": [2.49, 2.06]}}, "by_place": {"about": "r²SCAN's binding at each unlike place that it relaxed, with the charge −1 there and in the perfect crystal.", "columns": ["x from the core's middle (Å)", "y", "the clean site's volume (% over the crystal's)", "nearest atoms", "binding (eV)"], "rows": [[1.0, 2.3, 4.6, "4 N + 2 B at 1.96–2.41 Å", 2.09], [-2.5, 0.2, -1.1, "4 N + 2 B at 1.96–2.43 Å", 1.92], [1.8, 0.3, 1.1, "4 N at 1.92–2.00 Å", 1.13], [6.4, -6.0, 0.3, "4 N at 1.94 Å", 0.17, "between the dislocations"], [-0.4, 0.3, 11.2, "3 N + 1 B at 1.84–2.17 Å", 0.04]]}, "structures_in_r²SCAN": {"about": "Of the main states. Atoms are given in Å from the guest, with z along the line, and at the core y normal to {111}. The crystal's nearest neighbours are 1.56 Å apart. A Löwdin charge depends on its basis, and suits only a comparison of the two places.", "clean_core": {"period_ang": 2.55, "in_5.11_ang_of_line": {"rings_of_3_4_5_or_7_atoms": {}, "atoms_without_their_four_usual_neighbours": {"B bonded to 3 N": 2, "N bonded to 3 B": 2}}, "shortest_and_longest_bonds_ang": {"B–N": [1.35, 1.72]}, "least_and_greatest_bond_angle_deg": [99, 122]}, "at_the_core": {"ang_from_the_core's_middle": 2.5, "clean_site's_Voronoi_volume_percent_over_the_crystal's": 4.6, "clean_site's_neighbours": {"N": 4}, "electron's_potential_energy_at_the_clean_site_over_the_far_atoms'_eV": -0.28, "nearest_atoms": "4 N + 2 B at 1.96–2.41 Å", "ang_off_its_site": 0.31, "host_atoms_that_moved_over_0.3_bonds": 1, "Lowdin_charge_e": 1.66, "moment_added_to_the_cell_muB": 0.0, "charge_correction_eV": 0.17, "atoms": ["Cd 0.00 0.00 0.00", "N 1.06 -0.64 -1.51", "N 0.91 -0.57 1.65", "N 0.01 1.96 0.40", "N -1.82 -0.47 0.74", "B -2.35 0.13 -0.53", "B 0.15 0.02 -2.41", "N -1.47 -0.43 -1.96", "B -0.75 2.26 -0.80", "B 0.88 -2.06 1.14", "B 2.27 0.04 1.41", "B 1.49 2.22 0.26", "B -1.66 -1.91 0.92", "B 2.37 0.01 -1.29", "N 0.06 1.61 -2.24", "N -0.50 -2.63 0.85"]}, "in_the_perfect_crystal": {"nearest_atoms": "4 N at 1.94 Å", "ang_off_its_site": 0.01, "host_atoms_that_moved_over_0.3_bonds": 0, "Lowdin_charge_e": 1.68, "moment_added_to_the_cell_muB": 0.0, "charge_correction_eV": 0.17, "atoms": ["Cd 0.00 0.00 0.00", "N -1.82 -0.66 0.00", "N 0.01 1.94 0.00", "N 0.93 -0.66 1.57", "N 0.93 -0.66 -1.57", "B 0.05 -0.04 2.61", "B 0.05 -0.04 -2.61", "B -2.28 -0.04 1.28", "B -2.28 -0.04 -1.28", "B -0.73 2.16 1.28", "B -0.73 2.16 -1.28", "B -1.54 -2.12 0.00", "B 1.49 2.16 0.00", "B 0.79 -2.12 1.34", "B 2.26 -0.04 1.34", "B 0.79 -2.12 -1.34", "B 2.27 -0.04 -1.34"]}}, "run_times": ["r²SCAN relaxation of the host alone in the dipole's cell, with a search for lower electronic states, in our DFT code (576 atoms): 15 s on one H100.", "a search of a defect's sites and shapes, with the learned potential PET-MAD, 2 runs (576 atoms): 380 to 737 s each on 16 vCPUs (AMD EPYC 9755).", "r²SCAN relaxation of the defect in the dipole's cell, with a search for lower electronic states, in our DFT code, 15 runs (576 atoms): 15 to 151 s each on one H100.", "relaxations with a learned potential, and not DFT, 10 runs (576 atoms): 4 to 14 s each on one shared H100.", "r²SCAN relaxation of the host after the guest has left, in the dipole's cell, with a search for lower electronic states, in our DFT code, 4 runs (576 atoms): 17 to 23 s each on one H100.", "HSE06 single point of the defect in the dipole's cell, with a search for lower electronic states, in our DFT code, 3 runs (576 atoms): 25 to 31 s each on one H100.", "HSE06 single point of the host alone in the dipole's cell, with a search for lower electronic states, in our DFT code (576 atoms): 22 s on one H100.", "r²SCAN relaxation of carriers that the clean core traps, in the dipole's cell, with a search for lower electronic states, in our DFT code, 8 runs (576 atoms): 23 to 86 s each on one H100.", "HSE06 single point of carriers that the clean core traps, in the dipole's cell, with a search for lower electronic states, in our DFT code (576 atoms): 24 s on one H100.", "dielectric-dependent r²SCAN hybrid single point of the defect in the dipole's cell, with a search for lower electronic states, in our DFT code (576 atoms): 30 s on one H100.", "dielectric-dependent r²SCAN hybrid single point of the host alone in the dipole's cell, with a search for lower electronic states, in our DFT code (576 atoms): 36 s on one H100.", "r²SCAN relaxation of the host alone in the perfect supercell, with a search for lower electronic states, in our DFT code (576 atoms): 13 s on one H100.", "r²SCAN relaxation of the defect in the perfect supercell, with a search for lower electronic states, in our DFT code, 4 runs (576 atoms): 24 to 94 s each on one H100.", "HSE06 single point of the defect in the perfect supercell, with a search for lower electronic states, in our DFT code, 4 runs (576 atoms): 27 to 47 s each on one H100.", "HSE06 single point of the host alone in the perfect supercell, with a search for lower electronic states, in our DFT code (576 atoms): 31 s on one H100.", "dielectric-dependent r²SCAN hybrid single point of the defect in the perfect supercell, with a search for lower electronic states, in our DFT code (576 atoms): 30 s on one H100.", "dielectric-dependent r²SCAN hybrid single point of the host alone in the perfect supercell, with a search for lower electronic states, in our DFT code (576 atoms): 41 s on one H100."]}